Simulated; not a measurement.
{"formula": "CuMn3Cr8S16", "space_group": "R3m", "property": "plasma frequency and Fermi velocity", "method": {"name": "r²SCAN", "program": "The DFT code and BoltzTraP2 26.3.1", "known_error": "In our tests on 28 metals, its plasma frequencies missed the measured ones by 13% in the median and were mostly too high, most of all in the magnets Fe and FeSn, at 1.7 and 2.6 times the measured."}, "notes": ["BoltzTraP2 interpolated the bands from 132 irreducible k-points. The sums over the Fermi surface are at 300 K, without spin–orbit coupling. The plasma frequency is Drude's, unscreened. All electrons are taken to have one mean free path λ, which isn't calculated. Correlations that make electrons heavier are left out.", "These are the figures of the magnetic order that is given, and can change much with that order.", "The remaining notes are on the crystal's structure and ground state.", "Without a U, r²SCAN can turn an insulating sulfide or selenide with moments into a metal, as r²SCAN did GaV₄S₈ in our tests, though most such metals had no gap in HSE06 either.", "r²SCAN can give a metal moments that are too large, or that the real one lacks, and can choose the wrong order."], "caution": "The crystal's structure or ground state is in some doubt; see the notes after the results.", "values": {"plasma_frequency_eV": 0.93, "rms_fermi_velocity_1e5_m_per_s": 1.57, "resistivity_times_mean_free_path_1e-16_ohm_m2": 93.5, "lowest_plasma_frequency_eV": 0.56, "highest_plasma_frequency_eV": 1.06, "resistivity_times_mean_free_path_along_best_axis_1e-16_ohm_m2": 72.3, "resistivity_times_mean_free_path_along_worst_axis_1e-16_ohm_m2": 227, "spin_polarisation_of_current_percent": 100}, "structure": {"cell": {"a": 7.116, "c": 34.762}, "sites": [["Cu", "3a", 0, 0, 0.0001], ["Mn", "3a", 0, 0, 0.1248], ["Mn", "3a", 0, 0, 0.4997], ["Mn", "3a", 0, 0, 0.6247], ["Cr", "3a", 0, 0, 0.3141], ["Cr", "3a", 0, 0, 0.8121], ["Cr", "9b", 0.1655, 0.8345, 0.3943], ["Cr", "9b", 0.1654, 0.8346, 0.8969], ["S", "3a", 0, 0, 0.1933], ["S", "3a", 0, 0, 0.4314], ["S", "3a", 0, 0, 0.6922], ["S", "3a", 0, 0, 0.9339], ["S", "9b", 0.1524, 0.8476, 0.7685], ["S", "9b", 0.1523, 0.8477, 0.2696], ["S", "9b", 0.1768, 0.8232, 0.0219], ["S", "9b", 0.1811, 0.8189, 0.5229]], "relaxed_in": "r²SCAN", "starting_structure": "a calculated one from the Materials Project"}, "ground_state": {"method": "r²SCAN", "program": "dft", "energy_above_hull_meV_per_atom": 5, "magnetic_order": "ferromagnetic", "kind_of_order_is_decided_in_this_method": false}, "notes_on_the_results": {"notes": ["The plasma frequency is 1.06 eV in the ab plane and 0.56 along c, with a root mean square of 0.93.", "The resistivity times λ is 72.3 × 10⁻¹⁶ Ω m² in the ab plane and 227 along c, with a harmonic mean of 93.5.", "The mean plasma frequency is 0.93 eV for the majority spin and 0.00 eV for the minority spin, which add in squares. In these sums the two spins have 0.24 and 0.00 states per eV and atom. With one relaxation time, the current's spin polarisation is 100%, in favour of the majority spin.", "The remaining notes are on the crystal's structure and ground state.", "The magnetic order is undecided, since the lowest states are too close to rank with confidence.", "The Mn ions lie on a symmetry axis and, by a rough count from the net moment, may have their d level partly filled, and no run started from a Jahn–Teller distortion that alternates from ion to ion. So r²SCAN could have missed a gap that needs such a distortion, or an order of the orbitals or charges.", "The ground state's Fermi level lies about 0.2 eV below a gap of about 1.0 eV, with 1 hole between them for every 28 atoms."]}, "run_times": {"this_property": ["r²SCAN single point with band energies, 7 runs (28 atoms, 196 k-points, spin-polarised): from 96 s (bands at 28 k-points) to 4.1 min (bands at 160 k-points) on 16 vCPUs (AMD EPYC), summing to 22 min.", "BoltzTraP2, band interpolation and Boltzmann transport, 3 runs (28 atoms): from 2 s (8 bands, 28 irreducible k-points) to 3 s (9 bands, 132 irreducible k-points) on 4 vCPUs (Intel Xeon), summing to 7 s.", "Together these used 5.9 vCPU-hours."]}}